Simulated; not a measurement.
{"formula": "Ba2CaPt4In3", "space_group": "P-4m2", "property": "Bader charges", "method": {"name": "r²SCAN, with Bader's analysis of the density", "program": "our DFT code", "known_error": "In our tests on over 100 crystals, our DFT code's and VASP's mean charges of an element differed by 0.01 e in the median, and by about 0.3 e at most, in perchlorates, where our DFT code's match a calculation with all the electrons."}, "notes": ["Sites are numbered by element in the order of the structure's list, and are given only where an element's atoms differ by 0.05 e or more.", "A Bader charge is not an oxidation state: in a salt it's usually smaller, and in an alloy it also counts how the atoms share the space.", "Our own script averages the atoms' charges, and gives any maximum of the density on a bond between two like atoms of a non-metal or metalloid to those atoms.", "Electrons between the atoms, as in an electride, count as an atom's unless the density has a maximum there.", "The values leave out spin–orbit coupling."], "structure": {"cell": {"a": 4.765, "c": 11.16}, "sites": [["Ba", "2g", 0, 0.5, 0.2708], ["Ca", "1a", 0, 0, 0], ["Pt", "1c", 0.5, 0.5, 0.5], ["Pt", "1d", 0, 0, 0.5], ["Pt", "2g", 0, 0.5, 0.8587], ["In", "1b", 0.5, 0.5, 0], ["In", "2g", 0, 0.5, 0.6141]], "relaxed_in": "r²SCAN", "starting_structure": "a calculated one from the Alexandria database"}, "values": {"mean_charges_e": {"Ba": 1.31, "Ca": 1.33, "Pt": -1.3, "In": 0.42}, "charges_of_unlike_sites_e": {"Pt1": -1.05, "Pt2": -1.05, "Pt3": -1.55, "In1": 0.18, "In2": 0.53}, "mean_basin_volumes_Å3": {"Ba": 27.0, "Ca": 14.0, "Pt": 30.3, "In": 21.5}}, "ground_state": {"method": "r²SCAN", "program": "our DFT code", "energy_above_hull_meV_per_atom": 62, "magnetic_order": "none"}, "run_times": {"this_property": ["Our DFT code, r²SCAN single point with Bader charges (10 atoms, 384 k-points): 45 s on 4 vCPUs (AMD EPYC)."]}}